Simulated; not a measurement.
{"material": "amorphous Sc₀.₉Al₀.₁O₁.₅ on monolayer WSe₂", "family": "amorphous insulators on monolayer channels", "design": {"channel": "WSe2", "host": "Sc", "guest": "Al", "share": 0.1, "nitrogen": 0}, "what": "one periodic stack of amorphous Sc₀.₉Al₀.₁O₁.₅ and monolayer WSe₂, with two interfaces", "formula": "Al5Sc45W12H8O79Se24", "method": "A stack is periodic, with one perfect trigonal prismatic sheet of 12 formula units between the two faces of a film of the insulator. The film was melted and quenched alone by the learned potential PET-MAD, with every mass set to 25 u, and four hydrogens on each face, which extra anions balance (two H₂O in an oxide). Restraints kept it within 21 Å, the anions apart, and each hydrogen on an anion near its face. That potential, with D3's dispersion, laid the sheet on the film and set the stack's height. Then r²SCAN+rVV10 relaxed its atoms for up to about eight steps at Γ, and r²SCAN at one other k-point lined up the sheet and the film's middle by the potentials at their atoms. The insulator's edges are medians over 6 cells of the glass alone, which PET-MAD quenched and r²SCAN relaxed. They are from PBE0 with 1/ε∞ of exact exchange, in one snapshot of PET-MAD's zero-point and 300 K vibrations. The sheet is cut from the 2H crystal, as r²SCAN+rVV10 relaxes that. Its edges are the free sheet's in HSE06, each moved as spin–orbit coupling moves r²SCAN's. The code is our DFT code, but for the crystal, the spin–orbit shifts and the glass's ε∞, which are VASP's.", "check_against_measurements": {"summary": "This method failed its check, against 20 barriers for holes by photoemission on MoS₂ and WS₂ of one or more layers. A change of insulator was 1.31 eV off (root mean square), where 0.5 was allowed and predicting no change gives 1.28. The values were 1.0 eV off, and the worst, one each of TiO₂ and ZnO, 2.5 eV. Three changes of channel on silica were 0.95 eV off, against 0.57. Six conduction edges by internal photoemission were from 0.4 eV too low to 1.4 eV too high. These figures are from before hydrogen was tethered to the anions in the melt. The channel's gap, which the barrier for electrons subtracts, is unchecked, as are the density, the permittivity and the bonds.", "properties": {}}, "caveats": ["The barriers rest on the dipoles of the film's faces, which the potential and the assumed amount of hydrogen set, and the standard errors leave that out. The potential feels no long-range field, and nothing keeps a film unpolarised. So a stack's barriers are for the film's middle, between faces whose own can differ by 2 eV. An insulator that is grown on a sheet may meet it quite differently, and its screening of the sheet's gap isn't included.", "A stack has a gap if r²SCAN gives it over 0.3 eV at its one k-point. The others are averaged in, and the mean is unsound if they are the majority.", "By our own rule, a cell is partly crystallised if its cations' strongest Bragg peak is over half a perfect crystal's. Glassy ones have 0.15 to 0.4 of it, and some lie between.", "The hybrid's gaps of these glasses can miss those of real films by about 2 eV either way. Silica's is 9.9 eV against a measured 8.9 (Afanas'ev and Stesmans, 2000).", "The quick quench leaves defects in some films, such as molecules of water, or silicon with under four anions."], "this_stack": {"electron_barrier_ev": 1.877, "hole_barrier_ev": 2.32, "r2scan_gap_at_one_k_point_ev": 2.177}, "mean_of_all_stacks": {"electron_barrier_ev": 2.127, "hole_barrier_ev": 2.07, "percent_with_a_gap": 100.0}, "partly_crystallised": false, "strongest_bragg_peak_of_the_cations": 0.395, "closest_pair_across_without_hydrogen": {"atoms": "Se–O", "angstrom": 2.69}, "hydrogens_on_no_anion": 0, "oxygens_with_two_or_more_hydrogens": 0, "quench_ps": 14.4, "structure_from_learned_potential": {"lattice_angstrom": [[11.424, 0.0, 0.0], [-5.712, 9.894, 0.0], [0.0, 0.0, 22.395]], "sites_fractional": [["W", 0.1757, 0.6503, 0.0635], ["Se", 0.8441, 0.3178, 0.9883], ["Se", 0.843, 0.3177, 0.1375], ["W", 0.3442, 0.9851, 0.0638], ["Se", 0.0107, 0.6522, 0.989], ["Se", 0.009, 0.6488, 0.1385], ["W", 0.1757, 0.1526, 0.0647], ["Se", 0.8447, 0.8177, 0.9909], ["Se", 0.8419, 0.8169, 0.1382], ["W", 0.3435, 0.4845, 0.0629], ["Se", 0.0098, 0.1507, 0.9893], ["Se", 0.0087, 0.1516, 0.1386], ["W", 0.509, 0.8163, 0.0628], ["Se", 0.1764, 0.4842, 0.9892], ["Se", 0.1772, 0.4839, 0.1375], ["W", 0.5112, 0.3175, 0.0624], ["Se", 0.1757, 0.9864, 0.9921], ["Se", 0.1755, 0.9837, 0.1376], ["W", 0.676, 0.6498, 0.0633], ["Se", 0.3423, 0.3166, 0.9889], ["Se", 0.3459, 0.3188, 0.1368], ["W", 0.8435, 0.9851, 0.0639], ["Se", 0.5103, 0.6506, 0.9884], ["Se", 0.5098, 0.6503, 0.1374], ["W", 0.6771, 0.1517, 0.0626], ["Se", 0.3422, 0.8178, 0.9891], ["Se", 0.3431, 0.8169, 0.1374], ["W", 0.8436, 0.4843, 0.0627], ["Se", 0.5096, 0.1499, 0.9881], ["Se", 0.5123, 0.1522, 0.1367], ["W", 0.0092, 0.8161, 0.0646], ["Se", 0.6771, 0.4845, 0.988], ["Se", 0.6771, 0.4834, 0.1367], ["W", 0.0097, 0.3175, 0.0635], ["Se", 0.6767, 0.9842, 0.9894], ["Se", 0.6747, 0.9832, 0.1368], ["Sc", 0.1237, 0.3605, 0.3201], ["Sc", 0.2778, 0.9714, 0.7096], ["Sc", 0.2712, 0.7075, 0.294], ["Sc", 0.5762, 0.6428, 0.7324], ["O", 0.7032, 0.3186, 0.8296], ["O", 0.1515, 0.618, 0.6689], ["O", 0.6899, 0.1129, 0.5026], ["Sc", 0.8749, 0.3232, 0.8031], ["O", 0.4773, 0.3461, 0.4749], ["Sc", 0.61, 0.3333, 0.3478], ["O", 0.9641, 0.2956, 0.7269], ["Sc", 0.423, 0.6832, 0.4076], ["Sc", 0.5753, 0.1495, 0.7851], ["O", 0.6961, 0.8784, 0.7327], ["Sc", 0.9131, 0.4898, 0.2956], ["O", 0.9791, 0.0088, 0.6628], ["Sc", 0.8045, 0.2303, 0.4281], ["O", 0.0063, 0.1047, 0.7893], ["Sc", 0.7131, 0.5725, 0.6196], ["O", 0.2555, 0.3502, 0.2659], ["O", 0.2955, 0.0154, 0.3442], ["Sc", 0.8424, 0.1988, 0.5704], ["O", 0.0743, 0.0002, 0.2909], ["O", 0.4629, 0.0996, 0.5628], ["O", 0.5036, 0.0292, 0.694], ["O", 0.5701, 0.3741, 0.5861], ["O", 0.1883, 0.2813, 0.6769], ["O", 0.3679, 0.9545, 0.4651], ["O", 0.9006, 0.4102, 0.3773], ["Sc", 0.2649, 0.0342, 0.524], ["Sc", 0.9789, 0.8438, 0.4731], ["O", 0.7123, 0.5118, 0.3921], ["O", 0.8222, 0.7703, 0.6111], ["O", 0.0608, 0.7456, 0.4188], ["O", 0.6009, 0.31, 0.7236], ["O", 0.5547, 0.4939, 0.7859], ["O", 0.6262, 0.5625, 0.2758], ["Sc", 0.9737, 0.458, 0.6789], ["O", 0.8566, 0.9275, 0.5007], ["Sc", 0.1293, 0.7192, 0.5965], ["O", 0.8567, 0.0819, 0.4088], ["O", 0.77, 0.8671, 0.2889], ["Sc", 0.7178, 0.4724, 0.7726], ["O", 0.4517, 0.7099, 0.6718], ["O", 0.5013, 0.9773, 0.8439], ["O", 0.1372, 0.0464, 0.4661], ["Sc", 0.1345, 0.3077, 0.7712], ["O", 0.2789, 0.8212, 0.768], ["Sc", 0.445, 0.9852, 0.3819], ["O", 0.0562, 0.374, 0.8424], ["O", 0.9909, 0.3909, 0.593], ["Sc", 0.6345, 0.5615, 0.4678], ["O", 0.1316, 0.2067, 0.3734], ["Sc", 0.8708, 0.0791, 0.7253], ["Sc", 0.7103, 0.8939, 0.4386], ["O", 0.0972, 0.9285, 0.7517], ["O", 0.9005, 0.4856, 0.7555], ["O", 0.3242, 0.4811, 0.3759], ["Sc", 0.428, 0.4971, 0.2984], ["O", 0.2912, 0.4847, 0.5893], ["Al", 0.1158, 0.1509, 0.6233], ["O", 0.7216, 0.3698, 0.2769], ["O", 0.9574, 0.201, 0.2903], ["O", 0.1093, 0.5201, 0.2883], ["O", 0.603, 0.1833, 0.3976], ["O", 0.2216, 0.3267, 0.4913], ["O", 0.2701, 0.2586, 0.7993], ["O", 0.9647, 0.2863, 0.485], ["Sc", 0.6029, 0.2668, 0.5176], ["Sc", 0.5884, 0.9173, 0.6685], ["Sc", 0.6333, 0.9145, 0.8174], ["O", 0.4752, 0.7133, 0.7957], ["O", 0.5815, 0.9071, 0.375], ["Sc", 0.4395, 0.6836, 0.5592], ["O", 0.8977, 0.5649, 0.6164], ["Sc", 0.1405, 0.4421, 0.5223], ["Sc", 0.0795, 0.8477, 0.3371], ["O", 0.621, 0.6887, 0.4065], ["Sc", 0.5955, 0.895, 0.2888], ["O", 0.1778, 0.8103, 0.267], ["O", 0.1321, 0.8578, 0.6486], ["O", 0.3489, 0.1234, 0.235], ["O", 0.7393, 0.1147, 0.7827], ["Sc", 0.416, 0.3142, 0.7378], ["O", 0.7354, 0.2901, 0.5949], ["O", 0.6071, 0.8753, 0.584], ["Sc", 0.5405, 0.204, 0.6441], ["O", 0.289, 0.6055, 0.4794], ["Sc", 0.3029, 0.6805, 0.7291], ["O", 0.0456, 0.5757, 0.514], ["Al", 0.3199, 0.9756, 0.2679], ["O", 0.909, 0.8608, 0.3857], ["Al", 0.8898, 0.456, 0.5573], ["Al", 0.3343, 0.9316, 0.8284], ["O", 0.526, 0.8093, 0.4801], ["Sc", 0.3109, 0.3145, 0.4175], ["O", 0.4411, 0.6841, 0.2936], ["Sc", 0.2571, 0.1732, 0.2937], ["Sc", 0.8982, 0.5543, 0.433], ["O", 0.9936, 0.1385, 0.5684], ["O", 0.4387, 0.9265, 0.2831], ["O", 0.8249, 0.6489, 0.4914], ["Sc", 0.3939, 0.3741, 0.5558], ["O", 0.2658, 0.4943, 0.7382], ["O", 0.3594, 0.1598, 0.6786], ["O", 0.7919, 0.3924, 0.4891], ["O", 0.7572, 0.6361, 0.7095], ["O", 0.3667, 0.086, 0.7933], ["O", 0.1248, 0.8422, 0.5287], ["O", 0.7162, 0.0928, 0.2663], ["O", 0.9147, 0.662, 0.3135], ["Sc", 0.151, 0.0607, 0.8139], ["O", 0.2506, 0.1723, 0.5769], ["O", 0.7821, 0.072, 0.6433], ["Sc", 0.025, 0.1417, 0.4752], ["O", 0.2994, 0.7556, 0.3816], ["Al", 0.3039, 0.4579, 0.6659], ["O", 0.4262, 0.322, 0.3415], ["Sc", 0.7614, 0.6896, 0.3416], ["Sc", 0.9516, 0.0409, 0.3372], ["O", 0.729, 0.8696, 0.8709], ["O", 0.4677, 0.4753, 0.674], ["Sc", 0.2151, 0.7464, 0.4699], ["Sc", 0.8247, 0.9358, 0.59], ["O", 0.5461, 0.5826, 0.543], ["O", 0.3232, 0.7859, 0.5635], ["O", 0.1962, 0.9172, 0.8706], ["Sc", 0.9595, 0.8276, 0.6852], ["Sc", 0.5048, 0.9543, 0.5277], ["H", 0.6593, 0.5052, 0.2593], ["H", 0.8018, 0.8629, 0.2492], ["H", 0.8578, 0.1644, 0.2762], ["H", 0.6884, 0.1596, 0.2619], ["H", 0.781, 0.8473, 0.8975], ["H", 0.0909, 0.3978, 0.8824], ["H", 0.443, 0.6499, 0.8284], ["H", 0.1293, 0.8322, 0.8872]]}, "structure_after_r2scan": {"lattice_angstrom": [[11.424, 0.0, 0.0], [-5.712, 9.894, 0.0], [0.0, 0.0, 22.395]], "sites_fractional": [["W", 0.1487, 0.6053, 0.0668], ["Se", 0.817, 0.2732, 0.9905], ["Se", 0.8171, 0.273, 0.1402], ["W", 0.3178, 0.9402, 0.0675], ["Se", 0.9836, 0.6076, 0.9922], ["Se", 0.9817, 0.6027, 0.1425], ["W", 0.1493, 0.1072, 0.0672], ["Se", 0.8184, 0.7723, 0.9931], ["Se", 0.8145, 0.7714, 0.142], ["W", 0.3171, 0.4397, 0.0648], ["Se", 0.9827, 0.1047, 0.9916], ["Se", 0.9827, 0.107, 0.1417], ["W", 0.4827, 0.7711, 0.0661], ["Se", 0.1495, 0.4401, 0.9916], ["Se", 0.1503, 0.4379, 0.1402], ["W", 0.4833, 0.2716, 0.065], ["Se", 0.1477, 0.9385, 0.9954], ["Se", 0.1501, 0.9409, 0.1419], ["W", 0.649, 0.6052, 0.0661], ["Se", 0.3153, 0.2709, 0.9906], ["Se", 0.3188, 0.2751, 0.1391], ["W", 0.8167, 0.9391, 0.0668], ["Se", 0.4843, 0.6068, 0.9906], ["Se", 0.4818, 0.6037, 0.1407], ["W", 0.6509, 0.1061, 0.0653], ["Se", 0.3157, 0.7729, 0.9923], ["Se", 0.3165, 0.7708, 0.1413], ["W", 0.8166, 0.4392, 0.0658], ["Se", 0.4825, 0.1041, 0.9907], ["Se", 0.4881, 0.1085, 0.1398], ["W", 0.9824, 0.7712, 0.0687], ["Se", 0.6501, 0.4397, 0.9909], ["Se", 0.6486, 0.4376, 0.14], ["W", 0.9827, 0.272, 0.0657], ["Se", 0.6497, 0.9384, 0.9921], ["Se", 0.6484, 0.9383, 0.1407], ["Sc", 0.1331, 0.3728, 0.318], ["Sc", 0.2851, 0.9828, 0.7067], ["Sc", 0.2797, 0.7197, 0.2936], ["Sc", 0.582, 0.6521, 0.7327], ["O", 0.7094, 0.3286, 0.8265], ["O", 0.1581, 0.6279, 0.6679], ["O", 0.7051, 0.0967, 0.4985], ["Sc", 0.8822, 0.3342, 0.8027], ["O", 0.4839, 0.3633, 0.4735], ["Sc", 0.6189, 0.3484, 0.3503], ["O", 0.9703, 0.3048, 0.7265], ["Sc", 0.4318, 0.6968, 0.4059], ["Sc", 0.5844, 0.16, 0.7811], ["O", 0.7023, 0.8882, 0.7328], ["Sc", 0.9203, 0.5024, 0.2949], ["O", 0.9853, 0.0193, 0.6616], ["Sc", 0.8127, 0.2424, 0.427], ["O", 0.0142, 0.1148, 0.7883], ["Sc", 0.7203, 0.5831, 0.6197], ["O", 0.2669, 0.3646, 0.2641], ["O", 0.3036, 0.0291, 0.3437], ["Sc", 0.8484, 0.2053, 0.5687], ["O", 0.0826, 0.0126, 0.2897], ["O", 0.4727, 0.1168, 0.5576], ["O", 0.5132, 0.0422, 0.6903], ["O", 0.5779, 0.3885, 0.5834], ["O", 0.1943, 0.292, 0.6765], ["O", 0.3698, 0.9628, 0.4657], ["O", 0.901, 0.4202, 0.3768], ["Sc", 0.2688, 0.0433, 0.5232], ["Sc", 0.9841, 0.8542, 0.4721], ["O", 0.7176, 0.5275, 0.3935], ["O", 0.8304, 0.7805, 0.6099], ["O", 0.0667, 0.7539, 0.4185], ["O", 0.6124, 0.3238, 0.7196], ["O", 0.5619, 0.5028, 0.7848], ["O", 0.6362, 0.5779, 0.2756], ["Sc", 0.981, 0.467, 0.6783], ["O", 0.8641, 0.9387, 0.4993], ["Sc", 0.1324, 0.7269, 0.5949], ["O", 0.8688, 0.0972, 0.4069], ["O", 0.777, 0.8812, 0.2895], ["Sc", 0.7265, 0.4835, 0.7712], ["O", 0.4568, 0.7197, 0.6725], ["O", 0.5101, 0.9897, 0.841], ["O", 0.1441, 0.0573, 0.465], ["Sc", 0.1421, 0.3191, 0.7713], ["O", 0.2878, 0.8359, 0.7663], ["Sc", 0.4486, 0.9974, 0.3833], ["O", 0.062, 0.3833, 0.8424], ["O", 0.9945, 0.3978, 0.5926], ["Sc", 0.6422, 0.5833, 0.4674], ["O", 0.141, 0.2187, 0.3712], ["Sc", 0.8785, 0.0901, 0.7243], ["Sc", 0.7116, 0.9249, 0.445], ["O", 0.1061, 0.9411, 0.7496], ["O", 0.9095, 0.4966, 0.7549], ["O", 0.3336, 0.494, 0.3751], ["Sc", 0.4377, 0.5103, 0.2972], ["O", 0.2955, 0.4949, 0.5893], ["Al", 0.1222, 0.1623, 0.6226], ["O", 0.7273, 0.3822, 0.2785], ["O", 0.9668, 0.2143, 0.2879], ["O", 0.1175, 0.5326, 0.2898], ["O", 0.6048, 0.2003, 0.4064], ["O", 0.2277, 0.3378, 0.4903], ["O", 0.279, 0.2705, 0.797], ["O", 0.9713, 0.2981, 0.4839], ["Sc", 0.6026, 0.285, 0.5112], ["Sc", 0.5951, 0.926, 0.6682], ["Sc", 0.6419, 0.9251, 0.8172], ["O", 0.4822, 0.7241, 0.7963], ["O", 0.5894, 0.9284, 0.376], ["Sc", 0.4419, 0.6933, 0.5586], ["O", 0.8988, 0.5684, 0.6167], ["Sc", 0.1451, 0.4518, 0.5219], ["Sc", 0.0842, 0.8578, 0.3367], ["O", 0.6333, 0.7132, 0.4078], ["Sc", 0.6039, 0.9111, 0.2899], ["O", 0.1837, 0.8196, 0.2677], ["O", 0.1372, 0.8672, 0.6471], ["O", 0.3495, 0.1281, 0.2329], ["O", 0.7473, 0.1241, 0.7819], ["Sc", 0.425, 0.3239, 0.7359], ["O", 0.7379, 0.2941, 0.5903], ["O", 0.6117, 0.8806, 0.5836], ["Sc", 0.55, 0.2176, 0.6401], ["O", 0.2906, 0.6137, 0.4782], ["Sc", 0.3081, 0.6909, 0.7289], ["O", 0.0486, 0.5849, 0.5147], ["Al", 0.3248, 0.9848, 0.2682], ["O", 0.9248, 0.8739, 0.3837], ["Al", 0.8919, 0.461, 0.5571], ["Al", 0.3444, 0.9474, 0.8262], ["O", 0.5199, 0.8185, 0.48], ["Sc", 0.3185, 0.328, 0.4158], ["O", 0.4523, 0.6997, 0.2971], ["Sc", 0.265, 0.1851, 0.2922], ["Sc", 0.9031, 0.5649, 0.4336], ["O", 0.0009, 0.1492, 0.5673], ["O", 0.4446, 0.9368, 0.2819], ["O", 0.831, 0.6591, 0.4923], ["Sc", 0.3981, 0.3869, 0.5545], ["O", 0.2724, 0.5051, 0.738], ["O", 0.3684, 0.1715, 0.6756], ["O", 0.7978, 0.3983, 0.4881], ["O", 0.764, 0.6479, 0.7087], ["O", 0.3772, 0.1, 0.7894], ["O", 0.1284, 0.8518, 0.5282], ["O", 0.7234, 0.1091, 0.2676], ["O", 0.9195, 0.6724, 0.3137], ["Sc", 0.1616, 0.0737, 0.8117], ["O", 0.2568, 0.1842, 0.5758], ["O", 0.7877, 0.0802, 0.6421], ["Sc", 0.0327, 0.1531, 0.4739], ["O", 0.308, 0.7704, 0.3813], ["Al", 0.3099, 0.4683, 0.6658], ["O", 0.4356, 0.336, 0.3405], ["Sc", 0.7694, 0.7065, 0.342], ["Sc", 0.9588, 0.0524, 0.3353], ["O", 0.7387, 0.875, 0.8706], ["O", 0.474, 0.4861, 0.6733], ["Sc", 0.2211, 0.7556, 0.4687], ["Sc", 0.8305, 0.9445, 0.5886], ["O", 0.5481, 0.5947, 0.5421], ["O", 0.3278, 0.7975, 0.564], ["O", 0.2089, 0.9384, 0.8687], ["Sc", 0.9661, 0.8385, 0.6848], ["Sc", 0.5083, 0.9644, 0.5288], ["H", 0.6686, 0.5184, 0.261], ["H", 0.8053, 0.8724, 0.2497], ["H", 0.8664, 0.1795, 0.2756], ["H", 0.697, 0.1769, 0.2625], ["H", 0.8225, 0.8985, 0.8896], ["H", 0.0936, 0.4003, 0.8831], ["H", 0.4483, 0.6615, 0.8294], ["H", 0.1404, 0.8551, 0.8858]]}, "definitions": "The barrier for holes is the channel's valence edge less the insulator's, and that for electrons is the insulator's conduction edge less the channel's. By our own rule, the glass's valence edge passes over one filled level for every 20 anions, which in oxides usually puts it 0.2 to 0.7 eV under the highest, and with nitrogen can put it further. Its conduction edge passes over up to as many empty levels that are spread over fewer than ten atoms.", "run_times": ["r²SCAN and HSE06 on the channel in our DFT code, 2 runs (3 to 12 atoms): 24 to 45 s each on 16 vCPUs (AMD EPYC, Intel Xeon).", "melt, quench and vibrations of the glass with PET-MAD, 6 runs (105 atoms): 1,690 to 1,758 s each on 4 vCPUs (AMD EPYC).", "r²SCAN relaxation of the glass in our DFT code, 6 runs (105 atoms): 90 to 302 s each on 16 vCPUs (AMD EPYC, Intel Xeon).", "levels of the glass in our DFT code, once with HSE06 and twice with dielectric-dependent PBE0, 6 runs (105 atoms): 228 to 776 s each on 16 vCPUs (AMD EPYC, Intel Xeon).", "melt and quench of the film with PET-MAD, 16 runs (137 atoms): 1,445 to 3,512 s each on 4 vCPUs (AMD EPYC).", "relaxation of the sheet on the film with PET-MAD and D3, 16 runs (173 atoms): 386 to 1,202 s each on 4 vCPUs (AMD EPYC).", "r²SCAN+rVV10 relaxation of the stack in our DFT code, 16 runs (173 atoms): 85 to 208 s each on 16 vCPUs (AMD EPYC, Intel Xeon)."]}